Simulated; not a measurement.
{"formula": "La3NiInS7", "space_group": "P6_3", "property": "magnetic ordering temperature, exchange couplings and magnons", "method": {"name": "r²SCAN fit to collinear orders' energies, with a classical Monte Carlo", "program": "The DFT code and UppASD 6.0.2", "known_error": "On insulators in our tests, it came within a quarter of the measured ordering temperature for 8 of 17, and was mostly too high."}, "notes": ["The couplings are from the energies of collinear orders, with the relaxed crystal held. 10 runs were made, in cells of up to 48 atoms. The k-meshes have 12 to 36 points.", "The Curie–Weiss temperature is much rougher than an ordering temperature, and can have the wrong sign where couplings compete.", "A coupling's neighbours are the number of such pairs that an atom of its first site has, on average.", "With the same couplings, quantum spins S would have mean-field and Curie–Weiss temperatures (S + 1)/S times as large as these classical ones.", "For Cr, Mn, Fe and Ni, r²SCAN's couplings are about 1.2 to 2.2 times too strong (judging by Alaei et al., arXiv:2504.15764). Classical spins order too low, which partly hides that in the temperature.", "The remaining notes are on the crystal's structure and ground state.", "r²SCAN can choose the wrong magnetic order, or give one to a crystal that really has none."], "caution": "Some of these results are doubtful; see the notes after them.", "values": {"neel_temperature_K": null, "mean_field_temperature_K": 53, "curie_weiss_temperature_K": -53, "model_keeps_the_order": true, "magnon_bandwidth_meV": 14, "fastest_magnon_speed_km_per_s": 6.7, "mean_spins_with_what_they_induce_μB": {"Ni": 2.0}, "chief_couplings": [{"pair": "Ni–Ni", "distance_Å": 3.2, "neighbours": 2, "spins": "opposed", "J_meV": -6.86}]}, "structure": {"cell": {"a": 10.111, "c": 6.391}, "sites": [["La", "6c", 0.1541, 0.3734, 0], ["Ni", "2a", 0, 0, 0.3247], ["In", "2b", "1/3", "2/3", 0.4296], ["S", "2b", "1/3", "2/3", 0.806], ["S", "6c", 0.0809, 0.5642, 0.2648], ["S", "6c", 0.0939, 0.2203, 0.5874]], "relaxed_in": "r²SCAN", "starting_structure": "a measured one from the Crystallography Open Database"}, "ground_state": {"method": "r²SCAN", "program": "dft", "energy_above_hull_meV_per_atom": 8, "magnetic_order": "antiferromagnetic"}, "notes_on_the_results": {"notes": ["They are fitted to E = −Σ J e·e over pairs of unit vectors, so a positive J favours parallel spins. There are 3 couplings, out to 10.1 Å, which take in those of longer bonds. Of the couplings, 2 are too small to tell from none, and taken as none. The fit misses the energies by 0.24 meV per spin, where those energies span 14 meV per spin. So large a misfit could hide weak couplings that matter, so the results are rough.", "All of one atom's couplings add up to: Ni +13.7 meV. In such a sum each counts as positive where it favours this order. In the model, parallel spins lie 14 meV per spin above this order, with the structure held.", "In the model this order is stable against every small turn, so no spiral, canting or other order lies lower.", "In a classical Monte Carlo (UppASD) it orders at 1.8 K, against 53 K in mean field. Its couplings of over a twentieth of the strongest join the spins only into chains. The Monte Carlo's figure then rests on what little holds the order together, and on the shape of the sample that was simulated, so it isn't given as a value. Whether and where the real crystal orders would also depend on quantum fluctuations and on the anisotropy, which is left out.", "The magnons are from linear spin-wave theory without anisotropy. The long waves' speed in the slowest direction couldn't be settled.", "The remaining notes are on the crystal's structure and ground state.", "Without a U, the gap in r²SCAN of a compound with moments on an open d shell can be several times too narrow."]}, "run_times": {"this_property": ["r²SCAN single point, 9 runs (spin-polarised): from 25 s to 43 s (both of those: 48 atoms, 18 k-points) on 16 vCPUs, summing to 4.7 min.", "r²SCAN single point (24 atoms, 36 k-points, spin-polarised): 60 s on 4 vCPUs (AMD EPYC).", "UppASD, classical Heisenberg Monte Carlo temperature scan with the model's ground state and spin waves (2 spins and 2 couplings per cell, supercells of some thousands of spins): 27 s on 16 vCPUs (AMD EPYC).", "Together these used 86 vCPU-minutes."]}}